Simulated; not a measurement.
{"formula": "TiRh", "space_group": "P4/mmm", "property": "sound speeds, the Debye temperature, and rough estimates of the thermal conductivity", "method": {"name": "Christoffel's equation for sound, starting from the crystal as relaxed in SCAN", "program": "VASP 6.6.1", "run_in": "SCAN", "by_quantity": ["Debye temperature, longitudinal speed of sound, transverse speed of sound: SCAN, from the elastic constants"], "in_general": "The elastic constants, from strained cells in the ground state's own method, give the speeds and the Debye temperature. Cahill's model gives the conductivity of a glass, and Slack's formula a rough one for the crystal, with no scattering calculated and the anharmonicity guessed from Poisson's ratio. In our test on 51 measured crystals, with r²SCAN's elastic constants, Slack's was typically off by a factor of 2.6, either way. The ground state's own program gives the stresses. Our own scripts fit the elastic constants to them, and apply the published formulas."}, "values": {"longitudinal_sound_speed_of_a_polycrystal_in_km/s": 5.9, "shear_sound_speed_of_a_polycrystal_in_km/s": 2.69, "Debye_mean_of_the_sound_speeds_in_km/s": 3.02, "highest_sound_speed_in_any_direction_in_km/s": 6.21, "lowest_sound_speed_in_any_direction_in_km/s": 2.42, "acoustic_impedance_of_a_polycrystal_in_MRayl": 50.7, "Debye_temperature_from_the_elastic_constants_in_K": 368, "least_lattice_thermal_conductivity_at_300_K_by_Cahill's_model_in_W/(m_K)": 0.92, "lattice_thermal_conductivity_at_300_K_by_Slack's_formula_in_W/(m_K)": null}, "structure": {"cell": {"a": 2.924, "c": 3.405}, "sites": [["Ti", "1a", 0, 0, 0], ["Rh", "1d", 0.5, 0.5, 0.5]], "relaxed_in": "SCAN", "starting_structure": "a calculated one from the Materials Project"}, "notes_on_the_results": {"notes": ["Sound, from the elastic constants by VASP's SCAN: in a polycrystal 5.90 km/s lengthwise and 2.69 in shear, from a bulk modulus of 216 GPa, a shear modulus of 62.3 GPa and a density of 8.60 g/cm³. Its acoustic impedance is 50.7 MRayl.", "The three waves' speeds in km/s are 6.21, 2.53 and 2.42 along a; 5.95, 2.53 and 2.53 along c. Over all directions they range from 2.42 to 6.21.", "Debye temperature: 368 K, from a mean speed of 3.02 km/s, which is over the single crystal's directions and weights the slowest waves most.", "Cahill's model gives 0.92 W/(m K) at 300 K for the conductivity that its lattice would have as a glass, which is roughly the least that it could have.", "In SCAN it is a metal, whose electrons carry and scatter heat, so Slack's estimate is left out."]}, "run_times": {"this_calculation": ["The learned potential PET-OMat, finite-difference Hessian to precondition DFT's relaxation, 4 runs (2 atoms): 1 s each on 4 vCPUs (AMD EPYC), summing to 4 s.", "VASP, SCAN relaxation in a fixed cell for the elastic constants, 2 runs (2 atoms, 18,816 k-points, 1 step): 12 to 15 min each on 32 vCPUs.", "VASP, SCAN relaxation in a fixed cell for the elastic constants, 2 runs (2 atoms, 18,816 k-points, 1 step): 9.5 to 23 min each on 16 vCPUs (AMD EPYC).", "Together these used 23 vCPU-hours."]}}